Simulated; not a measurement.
{"formula": "BiInO3", "space_group": "Pna2_1", "property": "lattice thermal conductivity", "of": {"temperature_K": 600}, "method": {"name": "the phonons' Boltzmann equation with three-phonon, four-phonon and isotope scattering, and wave-like tunnelling between branches, on forces from r²SCAN", "program": "The DFT code, phono3py 4.13 and FourPhonon 1.3, with our own scripts for the force constants", "known_error": "In our tests near 300 K, some in PBEsol, crystals that were too anharmonic for this method or had imaginary modes came out at 0.3 to 4 times the measured value."}, "notes": ["The crystal is taken as perfectly ordered, and any mixing of its elements on one kind of site, as in a solid solution, would usually lower the conductivity, and greatly if their masses differ widely.", "Wavevectors q are in the reciprocal axes of the conventional cell.", "The vibrations are calculated without spin–orbit coupling, which can shift them with such heavy atoms.", "The remaining notes are on the crystal's structure and ground state.", "With spin–orbit coupling a gap in r²SCAN is usually too narrow, so it needn't be nearer the real one than the gap without."], "caution": "Some of these results are doubtful; see the notes after them.", "values": {"conductivity_W_per_m_K": null}, "structure": {"cell": {"a": 5.965, "b": 5.624, "c": 8.436}, "sites": [["Bi", "4a", 0.062, 0.0049, 0], ["In", "4a", 0.0023, 0.5023, 0.2208], ["O", "4a", 0.0457, 0.611, 0.4619], ["O", "4a", 0.1671, 0.163, 0.2254], ["O", "4a", 0.2045, 0.197, 0.6427]], "relaxed_in": "r²SCAN", "starting_structure": "a calculated one from the Materials Project"}, "ground_state": {"method": "r²SCAN", "program": "dft", "energy_above_hull_meV_per_atom": 29, "magnetic_order": "none"}, "notes_on_the_results": {"notes": ["The conductivity isn't settled, since at 600 K the calculated widths of its phonons are on average 9.2% of their frequencies, and we trust this perturbation theory only up to 8%. The fitted force constants give no imaginary phonon.", "The solution itself came to 1.75 W/(m K), as a mean over directions. That and the figures below may be far off, and count as no values. In our tests, crystals that were too anharmonic mostly came out at 0.4 to 0.9 times their measured conductivities, but CuI at 4 times. The force constants were fitted to the forces in 70 randomly displaced supercells, with Born charges found by perturbation theory with r²SCAN.", "By direction, the solution came to 1.92 W/(m K) along a, 1.76 along b and 1.58 along c.", "The heat capacity is 2.79 MJ/(m³ K). In displacements as large as classical thermal motion's, the cubic forces are 23% of the harmonic ones. The strongest bonds set that figure, which says little of a loosely held atom. Over all the modes, most of which carry little heat, the phonons' widths are on average 9.2% of their frequencies. Four-phonon collisions make 21% of the scattering of those that carry the heat.", "Half of the heat is carried by phonons below 38 cm⁻¹, and nine tenths below 148, in a spectrum that reaches 594. Half is carried by free paths of over 20 nm, in modes that hold 0.38% of the heat capacity. Half is carried by phonons that are faster than 2.2 km/s, and half by those that live longer than 7.5 ps. These medians follow whichever modes still carry the heat, so more scattering can raise them.", "By frequency, in steps of 25 cm⁻¹ from zero, the shares of the heat are 24, 43, 14, 5, 2, 4, 2, 2, 1 and 1%, with 5% above 250. By branch, counted from the lowest at each wavevector, the first 6 carry 22, 36, 18, 2, 2 and 0%, and the other 54 together 20%.", "These are the 8 modes with the largest shares of the heat on this mesh of 315 wavevectors, each with its number of equivalent wavevectors, its frequency, speed and lifetime, and their joint share: branch 2 at q = (0, 0, 1/5), ×2, 20 cm⁻¹, 2.5 km/s, 48 ps, 4.8%; branch 2 at q = (1/7, 0, 0), ×2, 21 cm⁻¹, 2.6 km/s, 42 ps, 4.6%; branch 2 at q = (0, 1/9, 0), ×2, 17 cm⁻¹, 2.5 km/s, 57 ps, 4.4%; branch 2 at q = (1/7, 1/9, 0), ×4, 27 cm⁻¹, 2.5 km/s, 24 ps, 4.1%; branch 3 at q = (1/7, 0, 0), ×2, 38 cm⁻¹, 4.4 km/s, 11 ps, 3.7%; branch 3 at q = (0, 0, 1/5), ×2, 34 cm⁻¹, 4.2 km/s, 11 ps, 3.1%; branch 1 at q = (0, 0, 1/5), ×2, 19 cm⁻¹, 2.4 km/s, 34 ps, 3.1%; branch 3 at q = (1/7, 0, 1/5), ×4, 51 cm⁻¹, 4.0 km/s, 6.6 ps, 2.8%. The modes nearest Γ also stand for the longer waves that the mesh misses, so their shares, and those of the lowest frequencies, depend on the mesh. The four-phonon rates are sampled at random, so the lifetime and share of a mode that is scattered mostly that way can be far off.", "It would be 18% higher without four-phonon scattering, the same with one isotope of each element, and the same by relaxation times, which treat every collision as resisting the flow. Tunnelling between modes gives 36% of it, or 0.64 W/(m K), which is left out of the shares of the heat above. Tunnelling isn't calculated again for any figure in grains, with one isotope or without four-phonon scattering. Our own correction for the longest sound waves, which phono3py's mesh samples poorly, gives 13% of the conductivity. In grains of 100 nm, whose walls scatter every phonon, it is 1.48 W/(m K), or 85% as much.", "At 600 K its phonons are strongly damped. Heat then also shifts their frequencies, which is left out, and can change the value by a third or more.", "A separate calculation of its harmonic spectrum, by frozen waves, found no imaginary mode at its own wavevectors.", "The remaining notes are on the crystal's structure and ground state.", "Without spin–orbit coupling, a wide gap in r²SCAN of an oxide of Bi is typically within about 10% of the measured edge of absorption."]}, "run_times": {"this_property": ["Drawing of randomly displaced supercells: 2 s on 4 vCPUs (AMD EPYC).", "r²SCAN single point, 64 runs: from 8 s (60 atoms, 6 k-points) to 28 s (100 atoms, 6 k-points) on 16 vCPUs, summing to 16 min.", "r²SCAN single point, 10 runs: from 16 s to 30 s (both of those: 60 atoms, 4 k-points) on 4 vCPUs, summing to 3.2 min.", "r²SCAN DFPT permittivity and Born charges with their ground state (20 atoms, 36 k-points, further k-points of its own for the field's response): 14 s on 16 vCPUs (AMD EPYC).", "phono3py and FourPhonon, phonon Boltzmann transport with three-phonon scattering and randomly sampled four-phonon processes, after a fit of force constants to given forces (20 atoms, 315 three-phonon q-points): 6.2 min on 16 vCPUs (AMD EPYC).", "Together these used 6.2 vCPU-hours."]}}